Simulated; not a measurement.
{"formula": "YRh3Si2", "space_group": "Imma", "property": "relaxed structure and formation energy", "method": {"name": "r²SCAN", "program": "dft", "known_error": "On alloys and other crystals with few anions or none in our tests, it missed measured formation enthalpies by 0.05 eV per atom and volumes by 1.5% on average."}, "notes": ["A learned potential took the relaxation's first steps, and DFT finished it. No distortion of lower symmetry was looked for, except any that an order of spins or orbitals brings, so the crystal may be unstable against one.", "The hull is built from a list of measured and predicted phases of these elements, in the same method. Most of those were relaxed by a learned potential and then loosely by DFT, which in a few left the potential's cell as it was.", "In our tests the cohesive energies of 22 transition metals missed by 0.4 eV per atom on average, and a compound carries its elements' errors in proportion.", "The states at the Fermi level are averaged over about 0.1 eV.", "A label such as Rh1 counts that element's sites, in the structure's order.", "The formation energy is relative to hcp Y (ferromagnetic in r²SCAN, unlike the real metal; the moments lower it by about 40 meV per atom), fcc Rh and diamond Si."], "caution": "Some of these results are doubtful; see the notes after them.", "values": {"formation_energy_eV_per_atom": -1.132, "energy_above_hull_meV_per_atom": 0, "cohesive_energy_eV_per_atom": 6.09, "band_gap_eV": 0.0, "states_at_fermi_level_per_eV_per_atom": 0.16, "unenhanced_sommerfeld_coefficient_mJ_per_K2_per_mol_of_atoms": 0.37, "density_g_per_cm3": 7.99, "volume_Å3_per_atom": 15.71, "magnetic_order": "none", "dimensions_of_bonding": 3, "is_polar": false, "nearest_neighbours_Å": {"Rh–Si": 2.4, "Y–Rh": 3.07}, "neighbours": {"Y": "12 Rh (6 at 3.07 to 3.10 and 6 at 3.48 to 3.53 Å), 6 Si (2 at 3.15, 2 at 3.18 and 2 at 3.28 Å) and 2 Y at 3.60 Å", "Rh1": "4 Si at 2.45 Å, 4 Rh at 2.77 Å and 4 Y (2 at 3.10 and 2 at 3.48 Å)", "Rh2": "4 Si (2 at 2.40 and 2 at 2.42 Å), 5 Rh (2 at 2.77, 2 at 2.81 and 1 at 3.07 Å) and 4 Y (2 at 3.07 and 2 at 3.53 Å)", "Si": "6 Rh (2 at 2.40, 2 at 2.42 and 2 at 2.45 Å), 1 Si at 2.62 Å and 3 Y (1 at 3.15, 1 at 3.18 and 1 at 3.28 Å)"}, "lowest_mixture_of_other_formulas": [{"formula": "YRh6Si4", "space_group": "P-6m2", "share_of_atoms": 0.458, "formation_energy_eV_per_atom": -1.048, "structure_is_from": "Alexandria"}, {"formula": "YRh2Si", "space_group": "Cmcm", "share_of_atoms": 0.333, "formation_energy_eV_per_atom": -1.097, "structure_is_by_analogy": true}, {"formula": "YRh2Si2", "space_group": "I4/mmm", "share_of_atoms": 0.208, "formation_energy_eV_per_atom": -1.194, "structure_is_from": "the Materials Project"}], "energy_above_that_mixture_meV_per_atom": -37}, "structure": {"cell": {"a": 7.134, "b": 9.572, "c": 5.522}, "sites": [["Y", "4e", 0, 0.25, 0.7081], ["Rh", "4c", 0.25, 0.25, 0.25], ["Rh", "8f", 0.2849, 0, 0], ["Si", "8h", 0, 0.078, 0.1954]], "relaxed_in": "r²SCAN", "before_relaxation": {"source": "a calculated one from the Materials Project", "space_group": "Imma", "cell": {"a": 7.136, "b": 9.574, "c": 5.526}, "sites": [["Y", "4e", 0, 0.25, 0.7096], ["Rh", "4c", 0.25, 0.25, 0.25], ["Rh", "8f", 0.2846, 0, 0], ["Si", "8h", 0, 0.0781, 0.1958]]}}, "notes_on_the_results": {"notes": ["Learned potentials relaxed some other structures of this formula and put them higher, and DFT didn't calculate them, so one may still be lower. The nearest is in space group P6/mmm, and is estimated to lie about 40 meV per atom higher.", "The relaxed crystal is itself among the listed phases, one from the Materials Project, and the Materials Project or the COD lists a sample in its space group.", "No lower state came from starting with parallel spins.", "It has no gap, as the valence and conduction bands overlap, by at least 0.67 eV."]}, "run_times": {"relaxation_and_ground_state": ["r²SCAN single point, 4 runs (12 atoms): from 5 s (192 k-points, light settings) to 40 s (192 k-points, spin-polarised, light settings) on 4 vCPUs (AMD EPYC), summing to 1.7 min.", "r²SCAN single point (12 atoms, 576 k-points): 8 s on 16 vCPUs (AMD EPYC).", "r²SCAN relaxation (12 atoms, 192 k-points, 6 steps): 27 s on 16 vCPUs (Intel Xeon).", "r²SCAN single point with band energies, 2 runs (12 atoms, 240 k-points): 9 s (bands at 188 k-points) and 26 s (bands at 657 k-points) on 16 vCPUs (AMD EPYC).", "r²SCAN single point with band energies, 2 runs (12 atoms, 240 k-points): 12 s (bands at 25 k-points) and 13 s (bands at 42 k-points) on 4 vCPUs (AMD EPYC).", "Together these used 27 vCPU-minutes."]}}